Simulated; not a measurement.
{"film": "amorphous In–Zn oxide (In:Zn = 1:2)", "defect": "a proton", "series": "Protons in whole cells of amorphous In–Ga–Zn oxides, from film to film", "method": "Plane-wave PAW DFT in our DFT code, at the one k-point (¼, ¼, ¼) and at the film's own fixed lattice. r²SCAN found the structures, with the middle of a smooth cutoff at 330 eV in the searches and then at 540 eV. HSE06, DD-PBE0 and HISS are single points at those structures, at 510 eV. DD-PBE0 has 1/ε∞ = 0.249 of exact exchange, by the film's calculated ε∞, and HISS is a double range-separated hybrid. An even number of electrons was relaxed without spin, and then tested for a lower magnetic state in r²SCAN, but not in the hybrids. \"HSE06, relaxed\" has each structure converged again in HSE06. The search alone was at the k-point (½, ½, ½). A site is named by the metals about its O in the perfect film. The proton was relaxed from three starts on every O, and from more on the lower ones, with no anneal of the film. The hydride was relaxed in holes throughout the cell, and again about the lowest. A minimum or a hop wasn't kept if its atoms that move over 0.5 Å are 20 or more, and form a chain across the cell, and so join their own images. A glass can relax for good when it's disturbed. So at low or limiting minima the defect was undone and the film relaxed, and any gain of over 0.05 eV was added back there, and at each minimum that is nearer to that film than to the first. That test can miss a gain, so a low site may still owe some of its depth to one. It can also find a gain that a form hadn't taken, which puts that form too high. At −1, H was also searched throughout the cell as a hydroxyl beside two electrons that metals trap, mostly by drawing two metals together as the O between them made way. That search was at (¼, ¼, ¼), and passed over any form whose undoing left the glass itself lower. Each such form has its own correction for images. It had no hops, so how fast it arises is unknown. The table's energies are r²SCAN single points at 540 eV on the search's structures. An O's lowest minimum may also be one that the search for hops came upon, and the low sites were searched hardest. The cell's lowest were relaxed again at 540 eV. A linear fit of ours, of the hybrids' energies to interatomic distances, then picked any further minima of charge +1 that a hybrid might put under the lowest, and up to three of those were converged too. One was passed over if it lay in another relaxed film, or if its own or a neighbour's undoing showed a gain in r²SCAN, or by that fit one of over half its depth in a hybrid. No value is the fit's. A formation energy has the Fermi level at the same method's conduction edge, with the atoms at rest, counts O from ½O₂ and H from ½H₂, and has Kumagai and Oba's correction for a charge's images, as the mean over the cell's converged structures at that charge. The level is the Fermi level at which the lowest forms that were found at the two charges tie, wherever they lie in the cell. It's counted from that edge, so one in the gap is negative. Lengths, charges and harmonic wavenumbers are r²SCAN's. In, Ga and Zn count as bonded to O within 2.65, 2.35 and 2.5 Å, and to H within 2.45, 2.2 and 2.25. A bond to O is broken or made if it passes that by 0.15 Å on both sides.", "film's_making": "The film is modelled by 7 cubic, periodic and stoichiometric cells of 156 atoms, with no surface and no hydrogen of their own. A learned potential cooled each from a melt, at 10 K/ps from 1,900 to 700 K, at no pressure. 1 more of this film's cells was dropped for beginning to crystallise. r²SCAN relaxed the cells to zero pressure, though a cube keeps a shear stress of about 1 GPa, and aged them: it put a vacancy (neutral, and +2) or a proton at each O, or a hydride beside each metal atom, relaxed, undid that and relaxed again, and kept any form that was over 0.04 eV lower with no O–O or metal–metal bond. A wider search can still find lower ones. A sputtered or ALD film isn't made so, and its structure may differ.", "known_errors": "In six cells of different compositions, r²SCAN's search for the proton went on with more starts at every O and about 70% more hops, which lowered the lowest site in one, by 0.06 eV. An anneal by a learned potential, of 32 ps at up to 900 K, then led to a deeper site in two, by 0.12 and 0.18 eV (9 and 15% of the long-range barrier), or in all six, by up to 0.5, if changes that span the cell count. None of those cells was of lowered density. Some of a site's depth in a hybrid may be a gain of the film's that r²SCAN lacks. The remaining tests were of defects at single sites in such films. Forms in five compositions were relaxed again in cells eight times as large, in r²SCAN at the lower cutoff and with no new search. Some bare vacancies then gave their electrons to the band, and fell by 0.4 to 1.5 eV (30% of r²SCAN's gap or more), so the small cell can hold forms that a film wouldn't. They were all three neutral ones whose filled level lay within 0.3 eV of the conduction edge, three of 13 from there to 0.7, and seven of nine at +1 within 0.6, but none of 13 deeper forms. With electrons kept at the defect, 39 levels moved by 0.05 eV (root mean square; 4% of that gap), and 81 formation energies by 0.06, but 20 others, in which more than five atoms move over 0.5 Å, by 0.18 (15%). At the same structures, 16 r²SCAN levels differed in VASP by 0.04 eV, and 40 formation energies by 0.07 (root mean squares; 3 and 5% of the gap). From each method's conduction edge, 29 levels lay on average 0.57 eV higher in r²SCAN than in the RPA with G₀W₀'s edge, and 0.40 higher in HSE06 (19 and 14% of G₀W₀'s gap). DD-PBE0's and HISS's differed from the RPA's by 2 and 5% of it (root mean squares), though their gaps are 17% wider. Those tests were made before the hydroxyl was searched at −1. With about twice the starts its energy stayed within 0.05 eV at 17 of 24 sites, fell at six, by up to 0.3 eV (about 25% of r²SCAN's gap), and rose at one, by 0.4. A site then also starts from the whole cell's other minima, which lowered about one in eight, by a median of 0.3 eV and up to 1.2. Others may be missed by as much. In cells eight times as large, 20 forms with two electrons trapped beside one H were relaxed again too. Five of the nine whose filled level lay over r²SCAN's conduction edge or within 0.3 eV of it gave them to the band, but none of 11 deeper ones. With their electrons kept, their levels moved by 0.05 eV (root mean square; 3% of r²SCAN's gap). With the hydroxyl, 13 r²SCAN levels differed in VASP by 0.02 eV (2% of the gap), and 11 lay on average 0.57 eV over the RPA's, HSE06's 0.36 over, DD-PBE0's 0.04 under and HISS's 0.06 over (19, 12, 1 and 2% of G₀W₀'s gap). The correction for images puts its whole charge at the H, which by a model of two point charges lowers its level by about 0.02 eV.", "lab_check": "We found no measured thermodynamic level or formation energy of this defect in an amorphous film, so those and their trends with composition are unchecked. r²SCAN and HSE06 make H a shallow donor in crystalline ZnO, In₂O₃ and β-Ga₂O₃, as H or muonium is observed to be, while DD-PBE0 and HISS put its (+1/−1) level 0.3 eV under β-Ga₂O₃'s conduction edge. In dense amorphous InGaZnO₄ each method makes the lowest H⁺ stabler than the lowest H⁻ up to the conduction edge, in all eight cells, and in HSE06 no neutral atom was stable at any of 58 sites, as measured carriers and muons imply. A hydroxyl beside two trapped electrons, which was searched after that check, is stabler than the cell's lowest H⁺ at the edge in one of them in DD-PBE0 and HISS, and in none in r²SCAN or HSE06. With no bar set, H⁻'s filled level there (at the 50 or so sites where it stood out from the valence band) was on average 27% shallower in HSE06 than a measured state that grows with H but may be OH's, and 3 to 6% deeper in HISS and DD-PBE0. Five of hydrogen's harmonic wavenumbers in crystalline ZnO and In₂O₃ were 5.3% from measured ones in r²SCAN (root mean square, with the stretches' anharmonicity taken out), which just misses our bar of 5%. HSE06's gap of amorphous InGaZnO₄ is 21% under measured ones, and DD-PBE0's and HISS's are 8 to 9% over.", "cell": {"name": "cell 1", "atoms": "In24 Zn48 O84", "side_Å": 12.46, "film's_density_g/cm³": 6.17, "defects_per_cm³": "5e+20"}, "table_in_r²SCAN": {"columns": "the O and its metals; and at its lowest minimum, H's distances to that O and to the next in Å, the furthest move of an atom of the film in Å, and the energy. Energies are in eV, over the table's lowest.", "rows": ["72 InZn3 1.022 1.55 0.6 1.00", "73 Zn4 0.967 2.40 0.3 0.44", "74 InZn3 0.972 2.30 0.2 0.44", "75 In2Zn2 1.012 1.64 0.5 0.59", "76 InZn3 0.968 2.63 0.8 0.97", "77 In3Zn 1.007 1.55 0.6 1.22", "78 InZn2 0.971 2.04 0.6 0.53", "79 InZn3 0.980 1.88 0.5 0.76", "80 In2Zn 0.993 1.85 0.7 0.66", "81 In2Zn2 0.975 2.17 0.9 1.20", "82 In2Zn3 1.086 1.31 1.9 0.50", "83 InZn2 0.973 1.93 0.4 0.35", "84 In3Zn 0.977 2.14 0.6 0.81", "85 InZn3 1.002 1.59 0.8 0.67", "86 In2Zn2 0.979 1.94 0.3 0.94", "87 InZn3 1.037 1.55 0.8 0.75", "88 InZn3 0.992 1.71 0.9 1.13", "89 InZn3 0.970 2.36 0.7 0.77", "90 In2Zn2 0.983 1.78 0.4 0.73", "92 In2Zn2 0.968 2.10 1.1 0.75", "93 In2Zn2 0.989 1.85 0.3 1.20", "94 In3Zn 0.978 2.19 0.4 1.10", "95 In2Zn2 0.967 2.32 0.6 0.90", "96 InZn2 0.971 2.14 0.3 0.46", "97 Zn4 1.041 1.45 0.8 0.33", "98 In4 0.988 1.85 0.7 1.15", "99 InZn3 0.977 1.75 0.7 0.66", "100 InZn3 0.972 2.10 0.4 0.64", "101 InZn3 0.968 2.35 1.1 0.40", "102 In2Zn 1.049 1.47 1.2 0.35", "103 In2Zn2 1.010 1.57 0.6 1.27", "104 InZn3 0.996 1.74 0.8 0.73", "105 In2Zn 1.035 1.48 0.5 0.56", "106 InZn3 0.970 2.26 0.7 0.50", "107 InZn3 0.978 2.01 0.7 1.53", "108 In3Zn 0.975 2.13 0.4 1.04", "109 In3Zn 0.979 1.86 0.4 0.41", "110 InZn3 1.005 1.61 1.0 0.60", "111 In2Zn2 0.983 1.90 0.5 0.46", "112 InZn3 0.991 1.70 0.5 0.50", "113 Zn4 0.977 2.03 0.8 1.32", "114 InZn3 0.990 1.68 1.2 0.80", "115 InZn3 0.980 2.01 1.2 0.59", "116 Zn4 0.978 1.92 0.8 0.92", "117 InZn3 0.995 1.72 1.2 0.62", "118 In3Zn 0.975 1.96 0.5 1.00", "119 InZn3 1.036 1.55 0.7 0.82", "120 In3Zn 0.971 2.67 0.7 0.56", "121 In2Zn2 0.978 2.38 0.4 1.02", "122 In2Zn2 1.001 1.66 1.6 0.26", "123 InZn3 1.010 1.64 1.1 0.27", "124 InZn3 0.993 1.74 1.4 0.61", "125 In2Zn 0.993 1.68 1.0 0.45", "126 In2Zn2 0.994 1.80 1.2 0.77", "127 In2Zn2 0.999 1.62 0.5 0.41", "128 In2Zn2 0.968 2.25 1.1 1.14", "129 InZn3 0.972 2.19 0.6 1.18", "130 InZn3 0.987 1.89 0.9 0.87", "131 In2Zn3 0.976 2.05 0.3 0.95", "132 InZn2 0.968 2.32 0.8 0.78", "133 InZn3 0.976 1.90 0.8 0.66", "134 Zn4 0.981 2.07 0.9 0.57", "135 InZn3 0.987 1.96 0.5 0.60", "136 InZn3 0.981 1.93 0.5 0.60", "137 Zn4 0.982 1.83 1.2 0.67", "138 Zn4 0.969 2.31 1.0 0.98", "139 In3Zn 0.998 1.71 0.8 0.73", "140 In2Zn2 0.983 1.86 0.2 1.07", "141 In2Zn 0.981 1.79 0.4 0.00", "142 In3Zn2 0.971 2.04 0.4 0.72", "143 In2Zn2 1.005 1.65 0.5 0.79", "144 InZn3 1.030 1.58 0.7 0.74", "145 In2Zn2 0.970 1.95 0.7 0.28", "146 In3Zn 1.018 1.62 0.5 1.43", "147 In2Zn2 1.026 1.42 1.2 0.00", "148 InZn3 1.036 1.48 0.5 1.33", "149 In2Zn2 0.974 2.48 0.3 0.58", "150 InZn3 0.971 2.19 0.5 1.12", "151 In2Zn2 0.989 1.91 1.0 0.74", "152 InZn3 0.985 1.85 0.5 0.71", "153 In2Zn2 0.974 2.12 0.8 0.66", "154 In2Zn2 0.966 2.44 1.0 0.47", "155 InZn3 0.974 2.56 0.5 1.14"], "mean_eV": 0.75, "standard_deviation_eV": 0.31, "mean_by_metals_eV": {"In2Zn": "0.41 at 5 sites", "InZn2": "0.53 at 4 sites", "In2Zn2": "0.74 at 22 sites", "Zn4": "0.75 at 7 sites", "InZn3": "0.77 at 32 sites", "In3Zn": "0.92 at 9 sites"}}, "O_on_which_no_minimum_was_kept": {"In3Zn": 1}, "cell's_gap_eV": {"r²SCAN": 0.96, "HSE06": 2.05, "DD-PBE0": 2.73, "HISS": 2.94, "HSE06, relaxed": 2.13}, "lowest_at_charge_+1": [{"site": "O 147 (In2Zn2)", "its_metals_in_the_perfect_film_(and_how_many_O_each_has)": "Zn at 1.95 Å (4 O), Zn at 1.97 Å (4 O), In at 2.11 Å (5 O), In at 2.60 Å (6 O)", "hydrogen_is": "a hydroxyl", "hydrogen": [{"nearest_O_Å": 1.026, "next_O_Å": 1.42, "between_those_O_Å": 2.45, "nearest_O's_metals": "Zn at 1.99 Å (4 O), Zn at 2.01 Å (4 O), In at 2.21 Å (6 O)", "Bader_charge_e": 0.62}], "H's_wavenumbers_cm⁻¹": [2497, 1313, 1189], "film's_change": {"furthest_move": "O by 1.18 Å", "move_over_0.5_Å": "5 O and 1 In", "bonds_broken": "2 In–O and 3 Zn–O", "bonds_made": "2 In–O and 2 Zn–O"}, "atoms_within_3.5_Å_xyz": "H 0.00 0.00 0.00; O -0.57 -0.47 0.71; O 0.80 0.66 -0.97; Zn 0.94 -1.17 1.85; Zn -0.99 -2.29 0.02; In -2.02 1.16 1.07; In 0.13 -0.42 -2.62; In 0.19 2.69 -0.60; In 2.72 -0.24 -0.57; O -0.32 2.38 1.55; O -1.90 2.03 -0.93; O 1.88 -2.22 0.54; O -0.44 -2.35 -1.82; O 3.10 1.12 1.08; O 2.24 -1.26 -2.35", "formation_energy_eV": {"r²SCAN": -1.31, "HSE06": -1.12, "DD-PBE0": -0.82, "HISS": -0.7, "HSE06, relaxed": -1.1}}, {"site": "O 141 (In2Zn)", "its_metals_in_the_perfect_film_(and_how_many_O_each_has)": "In at 2.04 Å (5 O), Zn at 2.07 Å (5 O), In at 2.09 Å (6 O)", "hydrogen_is": "a hydroxyl", "hydrogen": [{"nearest_O_Å": 0.98, "next_O_Å": 1.8, "between_those_O_Å": 2.72, "nearest_O's_metals": "In at 2.10 Å (5 O), In at 2.17 Å (6 O)", "Bader_charge_e": 0.61}], "H's_wavenumbers_cm⁻¹": [3403, 1109, 649], "film's_change": {"furthest_move": "O by 0.44 Å", "bonds_broken": "1 Zn–O"}, "atoms_within_3.5_Å_xyz": "H 0.00 0.00 0.00; O 0.66 -0.62 0.39; O -1.47 1.04 -0.02; Zn -2.05 -0.63 0.84; In 2.25 0.50 1.16; O -1.67 -2.22 -0.18; In 0.39 -2.77 0.36; In -1.72 1.13 -2.09; O 0.98 1.92 2.28; Zn 0.10 0.30 3.15; O 0.15 2.10 -2.49; O 2.48 2.13 -0.14; Zn -1.62 2.77 0.67; O -1.63 -0.47 2.83; O -1.62 -0.85 -2.88", "formation_energy_eV": {"r²SCAN": -1.3, "HSE06": -1.13, "DD-PBE0": -0.83, "HISS": -0.8, "HSE06, relaxed": -1.1}}], "lowest_H⁻_at_charge_−1,_from_163_starts": [{"hydrogen_is": "H on metal", "hydrogen": [{"nearest_O_Å": 2.525, "its_metals": "Zn at 1.67 Å (3 O), In at 2.08 Å (5 O)", "Bader_charge_e": -0.48}], "H's_wavenumbers_cm⁻¹": [1503, 759, 614], "film's_change": {"furthest_move": "O by 0.90 Å", "move_over_0.5_Å": "1 O", "bonds_broken": "1 In–O", "bonds_made": "1 Zn–O"}, "atoms_within_3.5_Å_xyz": "H 0.00 0.00 0.00; Zn 0.64 -1.26 -0.88; In 0.23 1.18 1.69; Zn -2.26 0.26 -0.25; Zn 2.10 0.91 -0.95; O 1.09 2.28 0.03; O -0.36 -0.77 2.53; O -1.82 1.54 1.27; O 1.27 -0.18 -2.44; O 0.80 -2.61 0.58; O -2.22 -1.74 -0.08; Zn 1.48 -1.44 2.03; O -1.89 0.18 -2.31; O 3.06 -0.66 -0.23; Zn -1.80 -1.85 1.83; O 2.34 0.30 2.18; O -0.29 -2.64 -1.96; Zn -0.06 3.20 -1.25", "formation_energy_eV": {"r²SCAN": 1.13, "HSE06": 0.96, "DD-PBE0": 0.66, "HISS": 0.6, "HSE06, relaxed": 0.93}}, {"hydrogen_is": "H on metal", "hydrogen": [{"nearest_O_Å": 2.272, "its_metals": "Zn at 1.66 Å (3 O), Zn at 1.67 Å (3 O)", "Bader_charge_e": -0.41}], "H's_wavenumbers_cm⁻¹": [1465, 1260, 507], "film's_change": {"furthest_move": "O by 0.99 Å", "move_over_0.5_Å": "3 O and 2 Zn", "bonds_broken": "2 Zn–O", "bonds_made": "1 In–O and 1 Zn–O"}, "atoms_within_3.5_Å_xyz": "H 0.00 0.00 0.00; Zn -0.71 1.19 0.92; Zn 0.66 -1.15 1.02; O 0.08 0.12 -2.27; Zn 1.63 1.10 -1.45; O 1.12 1.25 1.90; O 0.85 -2.66 -0.28; O -0.93 -1.69 2.14; O -2.61 0.76 1.12; O -2.26 -1.97 -0.88; In 1.31 -1.90 -2.25; O -0.77 3.10 0.51; O 2.80 -0.49 -1.61; In -2.82 -1.38 1.09; In -1.95 -0.68 -2.65; O 2.32 -1.52 1.95", "formation_energy_eV": {"r²SCAN": 1.15, "HSE06": 1.02, "DD-PBE0": 0.72, "HISS": 0.54, "HSE06, relaxed": 0.99}}], "level_(+1/−1)_with_H⁻_alone_at_−1,_from_the_conduction_edge_eV": {"r²SCAN": 1.22, "HSE06": 1.04, "DD-PBE0": 0.74, "HISS": 0.67, "HSE06, relaxed": 1.02}, "methods_agree_on_its_sign": true, "lowest_hydroxyls_beside_two_trapped_electrons_at_charge_−1,_from_405_starts": [{"hydrogen_is": "a hydroxyl", "hydrogen": [{"nearest_O_Å": 0.983, "next_O_Å": 1.76, "between_those_O_Å": 2.71, "nearest_O's_metals": "Zn at 2.01 Å (5 O), Zn at 2.12 Å (4 O), Zn at 2.18 Å (5 O)", "Bader_charge_e": 0.59}], "trapped_electrons": {"of_the_highest_filled_level": "In with 4 O has 19% (and gains 0.64 e), In with 5 O has 13% (and gains 0.43 e)", "closest_of_those_metals": "In–In at 2.85 Å, against 4.06 in the perfect film"}, "H's_wavenumbers_cm⁻¹": [3345, 1013, 971], "film's_change": {"furthest_move": "In by 1.43 Å", "move_over_0.5_Å": "1 In, 3 O and 2 Zn", "bonds_broken": "4 In–O and 3 Zn–O", "bonds_made": "2 In–O and 4 Zn–O"}, "atoms_within_3.5_Å_xyz": "H 0.00 0.00 0.00; O -0.64 0.46 0.59; O 1.46 -0.42 -0.89; Zn 0.26 -0.22 2.38; Zn 0.38 0.12 -2.41; Zn 2.24 0.99 0.17; Zn -2.38 -0.53 0.63; Zn -0.50 2.63 0.40; O 0.46 -2.03 1.87; O 1.36 2.68 -0.25; O 1.93 0.92 2.14; In 1.83 -2.56 0.41; O -2.17 -2.37 0.10; O -1.43 0.31 -3.01; Zn -2.50 1.35 -1.78", "formation_energy_eV": {"r²SCAN": 0.89, "HSE06": 0.63, "DD-PBE0": 0.33, "HISS": 0.37, "HSE06, relaxed": 0.6}, "notes": ["Here, in r²SCAN, the highest filled level lies over the conduction edge or within 0.3 eV of it, so in a larger cell the band may take its electrons.", "The film doesn't go back once this form is undone, but in r²SCAN stays 0.40 eV over where it began, which could hide a gain of its own."]}, {"hydrogen_is": "a hydroxyl", "hydrogen": [{"nearest_O_Å": 0.997, "next_O_Å": 1.7, "between_those_O_Å": 2.68, "nearest_O's_metals": "In at 2.10 Å (5 O), In at 2.28 Å (4 O)", "Bader_charge_e": 0.61}], "trapped_electrons": {"of_the_highest_filled_level": "In with 4 O has 19% (and gains 0.61 e), Zn with 4 O has 18% (and gains 0.42 e)", "closest_of_those_metals": "In–Zn at 2.63 Å, against 3.00 in the perfect film"}, "H's_wavenumbers_cm⁻¹": [3067, 1124, 923], "film's_change": {"furthest_move": "Zn by 1.55 Å", "move_over_0.5_Å": "2 Zn and 4 O", "bonds_broken": "2 In–O and 3 Zn–O", "bonds_made": "2 In–O and 4 Zn–O"}, "atoms_within_3.5_Å_xyz": "H 0.00 0.00 0.00; O -0.22 -0.95 -0.21; O 0.40 1.65 0.06; Zn 0.09 1.63 -1.98; In -1.89 -1.03 -1.47; Zn 0.41 1.46 2.24; O -1.76 1.16 -1.71; In 1.72 -1.87 -0.99; Zn -1.65 2.29 -0.05; O 0.90 -0.47 2.69; O -1.57 1.86 1.90; Zn 2.26 2.16 0.09; O 1.51 0.76 -2.93; Zn -2.43 0.22 2.45; O 1.14 -3.20 0.63", "formation_energy_eV": {"r²SCAN": 1.02, "HSE06": 0.81, "DD-PBE0": 0.51, "HISS": 0.6, "HSE06, relaxed": 0.76}, "notes": ["Here, in r²SCAN, the highest filled level lies over the conduction edge or within 0.3 eV of it, so in a larger cell the band may take its electrons."]}, {"hydrogen_is": "a hydroxyl", "hydrogen": [{"nearest_O_Å": 0.982, "next_O_Å": 1.9, "between_those_O_Å": 2.87, "nearest_O's_metals": "Zn at 2.01 Å (3 O), Zn at 2.04 Å (4 O), In at 2.54 Å (6 O)", "Bader_charge_e": 0.57}], "trapped_electrons": {"of_the_highest_filled_level": "Zn with 3 O has 11% (and gains 0.34 e), Zn with 3 O has 11% (and gains 0.27 e), Zn with 3 O has 8% (and gains 0.22 e)", "closest_of_those_metals": "Zn–Zn at 2.53 Å, against 2.67 in the perfect film"}, "H's_wavenumbers_cm⁻¹": [3396, 989, 870], "film's_change": {"furthest_move": "O by 1.74 Å", "move_over_0.5_Å": "1 O", "bonds_broken": "2 Zn–O"}, "atoms_within_3.5_Å_xyz": "H 0.00 0.00 0.00; O -0.93 0.31 0.08; O 1.88 -0.23 -0.14; Zn 1.07 -2.00 0.66; Zn -1.21 0.93 -1.81; Zn -0.68 2.13 0.94; O 0.57 1.28 2.23; O -0.68 -2.67 0.40; Zn 2.01 1.13 -1.62; O -0.97 -0.81 -2.56; Zn 2.36 0.90 1.39; Zn -0.26 -0.35 2.90; In -2.50 -1.61 0.68; O 0.41 1.98 -2.34; Zn -0.81 -2.56 -1.73; O 1.44 -1.58 2.56; O -2.23 -0.50 2.55", "formation_energy_eV": {"r²SCAN": 1.25, "HSE06": 1.3, "DD-PBE0": 1.03, "HISS": 1.36, "HSE06, relaxed": 1.24}, "notes": ["Here, in r²SCAN, HSE06, HISS and relaxed HSE06, the highest filled level lies over the conduction edge or within 0.3 eV of it, so in a larger cell the band may take its electrons."]}], "that_level_with_the_lower_of_H⁻_and_a_hydroxyl_beside_two_trapped_electrons_eV": {"r²SCAN": 1.1, "HSE06": 0.88, "DD-PBE0": 0.58, "HISS": 0.59, "HSE06, relaxed": 0.85}, "methods_agree_on_that_one's_sign": true, "note_on_it": "In r²SCAN it rests on a shallow trap, whose electrons the band may take in a larger cell.", "notes": ["The defect was undone at 32 minima of charge +1, and the film gained under 0.05 eV at each."], "run_times": ["rough r²SCAN relaxations of a search, in our DFT code, 32 runs (157 atoms): 136 to 443 s each on 8 vCPUs (AMD EPYC).", "rough r²SCAN relaxations of a search, in our DFT code, 39 runs (156 to 157 atoms): 11 to 63 s each on one H200.", "r²SCAN single points at the search's sites, with the search for lower states, in our DFT code, 4 runs (157 atoms): 51 to 93 s each on one H200.", "r²SCAN relaxation and single point, in our DFT code, 7 runs (156 to 157 atoms): 13 to 21 s each on one H200.", "single points in HSE06, DD-PBE0, HISS, with the search for lower states, in our DFT code, 16 runs (156 to 157 atoms): 34 to 81 s each on one H200.", "HSE06 relaxation and single point, in our DFT code, 7 runs (156 to 157 atoms): 21 to 30 s each on one H200.", "single points in r²SCAN, HSE06, DD-PBE0, HISS, with the search for lower states, in our DFT code (156 atoms): 101 s on one H200.", "single points in HSE06, with the search for lower states, in our DFT code (156 atoms): 31 s on one H200.", "the whole cell's rough r²SCAN force constants, by finite differences, in our DFT code, 12 runs (157 atoms): 123 to 153 s each on one H200.", "r²SCAN saddle search and single point, in our DFT code, 9 runs (157 atoms): 14 to 21 s each on one H200.", "HSE06 saddle search and single point, in our DFT code, 9 runs (157 atoms): 25 to 38 s each on one H200.", "the molecule H₂ in each method, in our DFT code (2 atoms): 80 s on one H200.", "r²SCAN force constants by finite differences, in our DFT code, 5 runs (157 atoms): 13 to 17 s each on one H200.", "rough r²SCAN relaxations of a search, in our DFT code, 107 runs (156 to 157 atoms): 228 to 1,952 s each on 4 vCPUs (AMD EPYC, Intel Xeon).", "r²SCAN relaxation and single point, in our DFT code, 4 runs (156 to 157 atoms): 143 to 591 s each on 8 vCPUs (AMD EPYC, Intel Xeon).", "single points in HSE06, DD-PBE0, HISS, with the search for lower states, in our DFT code, 3 runs (157 atoms): 598 to 1,644 s each on 16 vCPUs (AMD EPYC, Intel Xeon).", "HSE06 relaxation and single point, in our DFT code, 3 runs (157 atoms): 338 to 728 s each on 16 vCPUs (AMD EPYC, Intel Xeon).", "r²SCAN force constants by finite differences, in our DFT code, 3 runs (157 atoms): 291 to 358 s each on 8 vCPUs (AMD EPYC)."]}